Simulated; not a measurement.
{"title": "N₂H₄(g) → NH₂* + NH₂*, at an adatom and the nearest rest atom (bare Ga and bare Ga) on GaN(0001)-2×2 with Ga adatoms", "sort": "dissociative adsorption", "process": "epitaxy on GaN from the vapour, or its doping, pretreatment or contamination", "equation": "N₂H₄(g) → NH₂* + NH₂*", "surface": "GaN(0001)-2×2 with Ga adatoms: the face that ends in Ga, with one adatom over a second-layer atom (the T4 site) and one rest atom in each 2×2 unit. It is clean. The site is an adatom and the nearest rest atom (Ga and Ga), which are bare. In the equation, * marks a group on the surface.", "molecules": ["hydrazine"], "series": [{"series": "dissociative adsorption, as the reaction changes (crystal: GaN; face: (0001)-2×2 with metal adatoms; cover of the other sites: none; at an adatom and the nearest rest atom (bare Ga and bare Ga))", "what_changes": "the reaction", "here": "N₂H₄(g) → NH₂* + NH₂*"}, {"series": "dissociative adsorption, as the crystal changes (reaction: N₂H₄(g) → NH₂* + NH₂*; face: (0001)-2×2 with metal adatoms; cover of the other sites: none; site: an adatom and the nearest rest atom)", "what_changes": "the crystal", "here": "GaN, at an adatom and the nearest rest atom (bare Ga and bare Ga)"}, {"series": "dissociative adsorption, as the face changes (reaction: N₂H₄(g) → NH₂* + NH₂*; crystal: GaN; cover of the other sites: none)", "what_changes": "the face", "here": "(0001)-2×2 with metal adatoms, at an adatom and the nearest rest atom (bare Ga and bare Ga)"}], "method": {"slab": "The slab has 8 atomic layers, and was built at the bulk's r²SCAN+rVV10 lattice constants. Its lowest two layers are held, as is the underside's ending of H on three dangling bonds in four and BF₃ on the fourth. The top's reconstruction and cover were chosen, and weren't tested against others. For this record DFT relaxed all but the 45 held atoms of the slab's 120 (Ga₅₁B₃N₄₈H₉F₉), in a periodic cell of 11.01 by 11.01 Å at 120° (1.05 nm²) that is 27.5 Å high.", "dft": "Plane-wave PAW DFT in our DFT code, with a cutoff of 570 eV (around which the plane waves fade out), a 2×2 mesh of k-points shifted from Γ by 0.5 and 0.5 of a step, Gaussian smearing of 0.02 eV and a dipole correction. Each gas is one molecule in a box, at the same cutoff. Structures were converged on r²SCAN+rVV10's own forces, to 0.03 eV/Å unless a doubt says otherwise, by our optimiser, in which a learned potential only chooses the next point. Each energy is then a single point with a search for lower electronic states, magnetic ones included. The values in HSE06-D3(BJ), rev-vdW-DF2 and RPBE are such single points on r²SCAN+rVV10's structures, and not those methods' own minima or saddles. RPBE has no dispersion term, so can put a state that dispersion binds, as it does a large adsorbed molecule, far too high.", "search": "Paths were searched with the potential PET-MAD (PET-MAD-S 1.6, learned from r²SCAN without spin), with D3(BJ) added. From 2 choices of reacting atoms it relaxed 97 poses with the bonds half made, tried to climb from 3 of them to saddles, and drove the bonds from 10 other starts, and found 13 paths, repeats included. The choices were of these sorts: NH₂ goes to the Ga adatom and NH₂ to the Ga rest atom; NH₂ goes to the Ga rest atom and NH₂ to the Ga adatom. 2 of the lowest paths were then tried in DFT. The record gives one that runs downhill from the gas if there is one, and otherwise the lowest, preferring those without side reactions. Each saddle has a negative curvature in DFT, and was followed down on both sides. A lower path, or another reaction altogether, may exist. Any barrier between the gas and the path's start wasn't searched for in DFT.", "zero_point_terms": "They are harmonic, from the vibrations of 14 atoms at and around the reacting bonds, with all the others held. Each is for r²SCAN+rVV10's own states, and needn't suit a method whose value is between others.", "warnings": "The optimiser's points go through the program's interface for dynamics, which can warn of a trajectory's energy whenever the search jumps to an unrelated structure. A real change of electronic state at a given structure shows against its single point, and is then listed as a doubt."}, "known_errors": ["This sort of step missed our check against measurements. Against 3 measured activation energies of hydrides' and HCl's sticking on Si(001) and Ge(001), with zero-point terms added and the lowest of our mechanisms for each, r²SCAN+rVV10 was off by 0.33 eV on average (98% of their mean size), and too low in each. On the same structures the error was 0.26 eV (77%) in HSE06-D3(BJ), 0.21 eV (62%) in rev-vdW-DF2, 0.19 eV (57%) in RPBE. An apparent activation energy of sticking is only a rough measure of the saddle's energy from the gas.", "In 94 random steps of this kind, a second search with two to four times the tries found a path more than 0.1 eV lower, or one with no barrier, in 6, where barriers averaged 1.0 eV. Six slower ones hadn't ended, and neither search can find a mechanism that wasn't among its routes.", "On our structures, mostly of non-metals, VASP's single points repeated 133 of r²SCAN+rVV10's barriers to 0.008 eV on average (1% of their mean size), and 159 reaction energies to 0.012 eV (1%). A finer k-mesh moved such values by under 0.01 eV on average (under 1%), and by 0.17 eV at most.", "Energies are electronic ones, extrapolated to no smearing, with no zero-point, thermal or entropy terms and no spin–orbit coupling. They hold for this slab and coverage, and the slab's size wasn't varied for this case."], "reacting_bonds": {"site_and_mechanism": "NH₂ goes to the Ga rest atom and NH₂ to the Ga adatom", "bonds_to_form": ["N121–Ga3", "N122–Ga119"], "bonds_to_break": ["N121–N122"]}, "outcome": "One saddle was found on the path.", "values": [{"quantity": "barrier", "definition": "The energy of the saddle less that of the adsorbed complex. The path itself starts 0.10 eV above the latter, and no barrier between those two was calculated.", "eV": {"r²SCAN+rVV10": 1.15, "HSE06-D3(BJ)": 1.5, "rev-vdW-DF2": 1.09, "RPBE": 1.06}, "agreement": "The slab's 3 methods with dispersion span 0.41 eV, or 36% of r²SCAN+rVV10's value.", "zero_point_term_to_add_eV": {"r²SCAN+rVV10": -0.11}}, {"quantity": "saddle's energy from the gas", "definition": "The energy of the saddle less that of the reactants apart. It's negative where the saddle lies below the gas's level.", "eV": {"r²SCAN+rVV10": -0.75, "HSE06-D3(BJ)": -0.4, "rev-vdW-DF2": -0.54, "RPBE": 0.15}, "agreement": "The slab's 3 methods with dispersion agree on the sign, and span 0.35 eV, or 47% of r²SCAN+rVV10's value. RPBE, without dispersion, has the opposite sign to r²SCAN+rVV10.", "zero_point_term_to_add_eV": {"r²SCAN+rVV10": -0.02}}, {"quantity": "reverse barrier", "definition": "The energy of the saddle less that of the path's end.", "eV": {"r²SCAN+rVV10": 3.18, "HSE06-D3(BJ)": 3.46, "rev-vdW-DF2": 2.93, "RPBE": 3.14}, "agreement": "The slab's 3 methods with dispersion span 0.53 eV, or 17% of r²SCAN+rVV10's value.", "zero_point_term_to_add_eV": {"r²SCAN+rVV10": 0.0}}, {"quantity": "adsorption energy", "definition": "The energy of the adsorbed complex less that of the reactants apart. It's negative where the gas binds, before it reacts. Only places near the reacting sites were searched.", "eV": {"r²SCAN+rVV10": -1.91, "HSE06-D3(BJ)": -1.9, "rev-vdW-DF2": -1.64, "RPBE": -0.91}, "agreement": "The slab's 3 methods with dispersion agree on the sign, and span 0.27 eV, or 14% of r²SCAN+rVV10's value. RPBE, without dispersion, has the same sign as r²SCAN+rVV10.", "zero_point_term_to_add_eV": {"r²SCAN+rVV10": 0.09}}, {"quantity": "reaction energy", "definition": "The energy of the path's end less that of the reactants apart. It's negative where the step releases energy. The product is the minimum in which this path ends, and may not be the lowest.", "eV": {"r²SCAN+rVV10": -3.93, "HSE06-D3(BJ)": -3.86, "rev-vdW-DF2": -3.48, "RPBE": -2.99}, "agreement": "The slab's 3 methods with dispersion agree on the sign, and span 0.45 eV, or 11% of r²SCAN+rVV10's value. RPBE, without dispersion, has the same sign as r²SCAN+rVV10.", "zero_point_term_to_add_eV": {"r²SCAN+rVV10": -0.03}}], "rate_constants": {"about": "log₁₀ of rates in s⁻¹ over one saddle at one site, by harmonic transition-state theory. Each takes its method's energies, and r²SCAN+rVV10's quantum vibrations of the atoms that the zero-point terms cover, with those under 50 cm⁻¹ raised to that. The spread is that of the methods with dispersion. It isn't the whole error, since tunnelling, other paths, anharmonic motion and the other atoms' entropy are left out. None is given where a barrier is too low for the theory, or from a molecule that the method binds by under 3kT. They haven't been checked against measurements, and aren't rates of growth or etching.", "tables": [{"of": "From the gas over the saddle. It's for a free site and an ideal gas at 1 Torr, and holds while adsorbed molecules mostly desorb again. None is given where they would mostly fill the site.", "rates": [{"celsius": 700, "log10_per_second": {"r²SCAN+rVV10": null, "HSE06-D3(BJ)": 3.8, "rev-vdW-DF2": 4.6, "RPBE": 1.0}}, {"celsius": 900, "log10_per_second": {"r²SCAN+rVV10": null, "HSE06-D3(BJ)": 3.6, "rev-vdW-DF2": 4.2, "RPBE": 1.2}}, {"celsius": 1100, "log10_per_second": {"r²SCAN+rVV10": null, "HSE06-D3(BJ)": 3.4, "rev-vdW-DF2": 4.0, "RPBE": 1.4}}]}, {"of": "From the adsorbed complex over the saddle. The molecule can desorb instead, so this doesn't rank gases by how readily they react.", "rates": [{"celsius": 700, "log10_per_second": {"r²SCAN+rVV10": 7.8, "HSE06-D3(BJ)": 6.0, "rev-vdW-DF2": 8.2, "RPBE": 8.3}, "spread_in_decades": 2.2}, {"celsius": 900, "log10_per_second": {"r²SCAN+rVV10": 8.8, "HSE06-D3(BJ)": 7.3, "rev-vdW-DF2": 9.1, "RPBE": 9.2}, "spread_in_decades": 1.8}, {"celsius": 1100, "log10_per_second": {"r²SCAN+rVV10": 9.5, "HSE06-D3(BJ)": 8.3, "rev-vdW-DF2": 9.8, "RPBE": 9.9}, "spread_in_decades": 1.5}]}, {"of": "Backwards from the path's end over the saddle.", "rates": [{"celsius": 700, "log10_per_second": {"r²SCAN+rVV10": -3.8, "HSE06-D3(BJ)": -5.3, "rev-vdW-DF2": -2.5, "RPBE": -3.6}, "spread_in_decades": 2.8}, {"celsius": 900, "log10_per_second": {"r²SCAN+rVV10": -1.0, "HSE06-D3(BJ)": -2.2, "rev-vdW-DF2": 0.1, "RPBE": -0.9}, "spread_in_decades": 2.3}, {"celsius": 1100, "log10_per_second": {"r²SCAN+rVV10": 1.0, "HSE06-D3(BJ)": -0.1, "rev-vdW-DF2": 1.9, "RPBE": 1.1}, "spread_in_decades": 2.0}]}]}, "states": {"about": "All of these are r²SCAN+rVV10's, unless a key names another method. An atom's number is its place in the cell, and a bonded neighbour is any atom within about 1.3 times the sum of the covalent radii, which at a saddle can be a mere contact. Energies count from the surface before the step, with any arriving gas far away. An imaginary wavenumber is from DFT's curvature along a direction that the optimiser's model gave, so its size is a lower limit. Stiff vibrations are the harmonic ones above 1300 cm⁻¹, of the atoms around the reacting bonds alone. Atoms' moments are Hirshfeld's. A slab's gap and edges are those of the whole thin slab at its k-points, surface states and underside included, so they aren't the material's own. Those points omit Γ, so they can overstate even the slab's gap, and serve only to compare states. Where a molecule has no bound empty level, its LUMO is a state of its box. The dipole is the whole cell's, and is positive where its positive end is on top.", "in_order": [{"state": "the surface before the step", "is": "a minimum", "bonded_neighbours_Å": {"Ga3": "N17 1.89, N13 1.89, N15 1.89", "Ga119": "Ga4 2.45, Ga6 2.45, Ga1 2.45"}, "bader_charges_e": {"Ga3": 1.59, "Ga119": 0.02}, "gap_eV": {"r²SCAN+rVV10": 1.21, "HSE06-D3(BJ)": 1.7}, "band_edges_from_the_vacuum_eV": {"r²SCAN+rVV10": {"highest_filled": -4.92, "lowest_empty": -3.71}, "HSE06-D3(BJ)": {"highest_filled": -5.01, "lowest_empty": -3.32}}, "dipole_e_Å": 1.11}, {"state": "the arriving gas", "is": "a molecule of N₂H₄", "lengths_Å": {"N121–N122": 1.43}, "stiff_vibrations_per_cm": [1305, 1338, 1673, 1688, 3439, 3453, 3548, 3554], "bonded_neighbours_Å": {"N121": "H125 1.01, H126 1.02, N122 1.43", "N122": "H123 1.01, H124 1.02, N121 1.43"}, "bader_charges_e": {"N121": -0.69, "N122": -0.69}, "homo_lumo_gap_eV": {"r²SCAN+rVV10": 5.76, "HSE06-D3(BJ)": 6.3}}, {"state": "the adsorbed complex", "is": "a minimum off the path, the lowest that was found with the gas whole, which may lie at another site", "energy_eV": -1.91, "lengths_Å": {"N121–N122": 1.46, "N121–Ga3": 2.05, "H125–Ga3": 2.54}, "stiff_vibrations_per_cm": [1308, 1483, 1573, 1650, 3296, 3346, 3373, 3428], "bonded_neighbours_Å": {"Ga3": "N13 1.93, N17 1.94, N15 1.94, N121 2.05", "N121": "H125 1.02, H126 1.02, N122 1.46, Ga3 2.05", "N122": "H124 1.02, H123 1.02, N121 1.46", "H125": "N121 1.02"}, "bader_charges_e": {"Ga3": 1.66, "N121": -0.83, "N122": -0.7, "H125": 0.41, "sum over the atoms from the gas": 0.01}, "gap_eV": {"r²SCAN+rVV10": 1.26, "HSE06-D3(BJ)": 1.76}, "dipole_e_Å": 1.18}, {"state": "the path's start", "is": "a minimum", "energy_eV": -1.8, "lengths_Å": {"N121–Ga3": 2.07, "N122–Ga119": 3.33, "N121–N122": 1.44}}, {"state": "the saddle", "is": "a saddle", "energy_eV": -0.75, "lengths_Å": {"N121–Ga3": 2.03, "N122–Ga119": 2.05, "N121–N122": 1.78}, "angles_deg": {"N122–N121–Ga3": 120, "N121–N122–Ga119": 114}, "imaginary_wavenumber_per_cm": 781, "stiff_vibrations_per_cm": [1477, 1523, 3267, 3393, 3412, 3529], "bonded_neighbours_Å": {"Ga3": "N17 1.93, N13 1.93, N15 1.95, N121 2.03", "Ga119": "N122 2.05, Ga6 2.45, Ga1 2.47, Ga4 3.08", "N121": "H126 1.03, H125 1.03, N122 1.78, Ga3 2.03", "N122": "H124 1.02, H123 1.02, N121 1.78, Ga119 2.05"}, "bader_charges_e": {"Ga3": 1.68, "Ga119": 0.22, "N121": -0.92, "N122": -0.87, "sum over the atoms from the gas": -0.2}, "moments_muB": {"cell": 0.0, "Ga4": -0.36, "N121": 0.2, "Ga119": 0.18, "N122": 0.11}, "gap_eV": {"r²SCAN+rVV10": 0.71, "HSE06-D3(BJ)": 1.05}, "dipole_e_Å": 1.56, "other_bonds_since_the_reactants": "Ga4–Ga119 parted"}, {"state": "the path's end", "is": "a minimum", "energy_eV": -3.93, "lengths_Å": {"N121–Ga3": 1.95, "N122–Ga119": 1.85, "N121–N122": 3.33}, "stiff_vibrations_per_cm": [1537, 1551, 3423, 3503, 3514, 3606], "bonded_neighbours_Å": {"Ga3": "N121 1.95, N13 1.95, N17 1.95, N15 1.96", "Ga119": "N122 1.85, N121 2.09, Ga6 2.49, Ga1 2.49", "N121": "H126 1.02, H125 1.02, Ga3 1.95, Ga119 2.09", "N122": "H123 1.01, H124 1.01, Ga119 1.85"}, "bader_charges_e": {"Ga3": 1.68, "Ga119": 0.89, "N121": -1.31, "N122": -1.28, "sum over the atoms from the gas": -1.13}, "gap_eV": {"r²SCAN+rVV10": 1.22, "HSE06-D3(BJ)": 1.72}, "dipole_e_Å": 1.14, "other_bonds_since_the_reactants": "Ga119–N121 formed, and Ga4–Ga119 parted"}]}, "structures": {"about": "Positions in Å of the reacting groups and the atoms that hold them, with the vacuum along +z. The slab is periodic in its plane, so two bonded atoms may be printed a cell apart. The minima and saddles are r²SCAN+rVV10's.", "the path's start": "Ga1 3.67 0.03 16.53; Ga3 0.93 1.60 16.37; Ga4 6.39 1.59 16.55; Ga6 3.69 3.15 16.53; N13 1.84 -0.01 15.80; N15 -0.93 1.59 15.80; N17 1.84 3.19 15.81; Ga119 4.57 1.59 18.19; N121 0.71 1.49 18.42; N122 1.52 2.26 19.34; H123 1.67 3.17 18.90; H124 0.96 2.43 20.17; H125 0.83 0.50 18.64; H126 -0.29 1.70 18.54", "the saddle": "Ga1 3.68 0.06 16.55; Ga3 0.93 1.59 16.38; Ga4 6.34 1.59 16.45; Ga6 3.69 3.13 16.54; N13 1.84 -0.01 15.79; N15 -0.93 1.59 15.81; N17 1.84 3.19 15.79; Ga119 3.99 1.61 18.44; N121 0.79 1.49 18.40; N122 2.20 1.84 19.42; H123 2.03 2.83 19.62; H124 1.97 1.30 20.25; H125 0.58 0.51 18.64; H126 0.02 2.08 18.74", "the path's end": "Ga1 3.65 0.05 16.65; Ga3 0.92 1.59 16.43; Ga4 6.38 1.59 16.03; Ga6 3.65 3.13 16.64; N13 1.84 -0.01 15.78; N15 -0.94 1.59 15.81; N17 1.84 3.18 15.78; Ga119 3.29 1.59 18.57; N121 1.22 1.59 18.35; N122 3.92 1.58 20.31; H123 3.79 2.44 20.83; H124 3.61 0.81 20.89; H125 0.79 0.77 18.79; H126 0.79 2.41 18.78"}, "run_times": ["relaxations with the learned potential PET-MAD and D3(BJ) (120 atoms): 30 s on 8 vCPUs (Intel Xeon).", "search for the step's paths with the learned potential PET-MAD and D3(BJ) (126 atoms): 1,434 s on 16 vCPUs (AMD EPYC).", "r²SCAN+rVV10 relaxation in our DFT code, with the learned potential PET-MAD choosing the steps, 4 runs (120 to 126 atoms): 118 to 227 s each on 16 vCPUs (AMD EPYC, Intel Xeon).", "r²SCAN+rVV10 single point in our DFT code, with a search for lower electronic states, 10 runs (120 to 126 atoms): 230 to 599 s each on 16 vCPUs (AMD EPYC, Intel Xeon).", "r²SCAN+rVV10 relaxation of a molecule in our DFT code, with the learned potential PET-MAD choosing the steps (6 atoms): 15 s on 8 vCPUs (AMD EPYC).", "r²SCAN+rVV10 single point of a molecule in our DFT code, with a search for lower electronic states (6 atoms): 13 s on 8 vCPUs (AMD EPYC).", "r²SCAN+rVV10 search for saddles and their ends in our DFT code, with the learned potential PET-MAD choosing the steps, 2 runs (126 atoms): 1,349 to 5,837 s each on 16 vCPUs (AMD EPYC, Intel Xeon).", "rev-vdW-DF2 single point of a molecule in our DFT code, with a search for lower electronic states (6 atoms): 37 s on 8 vCPUs (Intel Xeon).", "RPBE single point of a molecule in our DFT code, with a search for lower electronic states (6 atoms): 21 s on 8 vCPUs (Intel Xeon).", "HSE06-D3(BJ) single point of a molecule in our DFT code, with a search for lower electronic states (6 atoms): 41 s on 8 vCPUs (Intel Xeon).", "rev-vdW-DF2 single point in our DFT code, with a search for lower electronic states (120 atoms): 223 s on 16 vCPUs (AMD EPYC).", "RPBE single point in our DFT code, with a search for lower electronic states (120 atoms): 200 s on 16 vCPUs (AMD EPYC).", "HSE06-D3(BJ) single point in our DFT code, with a search for lower electronic states (120 atoms): 27 s on one H200.", "rev-vdW-DF2 single points on 3 structures in our DFT code, with a search for lower electronic states (126 atoms): 575 s on 16 vCPUs (AMD EPYC).", "RPBE single points on 3 structures in our DFT code, with a search for lower electronic states (126 atoms): 418 s on 16 vCPUs (AMD EPYC).", "HSE06-D3(BJ) single points on 3 structures in our DFT code, with a search for lower electronic states (126 atoms): 1,540 s on 32 vCPUs (AMD EPYC).", "r²SCAN+rVV10 force constants by finite differences in our DFT code, 4 runs (120 to 126 atoms): 1,064 to 9,394 s each on 16 vCPUs (AMD EPYC, Intel Xeon).", "r²SCAN+rVV10 force constants by finite differences in our DFT code (6 atoms): 208 s on 8 vCPUs (AMD EPYC 9755)."]}